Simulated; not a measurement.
{"formula": "AgIn4GaSe8", "space_group": "P-42m", "property": "Bader charges", "method": {"name": "r²SCAN+rVV10, with Bader's analysis of the density", "program": "our DFT code", "known_error": "In our tests on over 100 crystals, our DFT code's and VASP's mean charges of an element differed by 0.01 e in the median, and by about 0.3 e at most, in perchlorates, where our DFT code's match a calculation with all the electrons."}, "notes": ["Sites are numbered by element in the order of the structure's list, and are given only where an element's atoms differ by 0.05 e or more.", "A Bader charge is not an oxidation state: in a salt it's usually smaller, and in an alloy it also counts how the atoms share the space.", "Our own script averages the atoms' charges, and gives any maximum of the density on a bond between two like atoms of a non-metal or metalloid to those atoms.", "The remaining notes are on the crystal's structure and ground state.", "r²SCAN+rVV10 puts Cu's and Ag's filled d levels too high, so such a compound's gap is typically 0.6 to 1.1 eV too narrow, and can close."], "values": {"mean_charges_e": {"Ag": 0.28, "In": 1.12, "Ga": 1.07, "Se": -0.73}, "charges_of_unlike_sites_e": {"Se1": -0.76, "Se2": -0.7}, "mean_basin_volumes_Å3": {"Ag": 23.5, "In": 21.0, "Ga": 14.9, "Se": 33.1}}, "structure": {"cell": {"a": 5.795, "c": 11.533}, "sites": [["Ag", "1a", 0, 0, 0], ["In", "4m", 0, 0.5, 0.2522], ["Ga", "1b", 0.5, 0.5, 0.5], ["Se", "4n", 0.2401, 0.2401, 0.3986], ["Se", "4n", 0.2731, 0.2731, 0.8795]], "relaxed_in": "r²SCAN+rVV10", "starting_structure": "a calculated one, made by putting other elements into a structure from the Materials Project or the Crystallography Open Database and relaxing it with the learned potential PET-OMat"}, "ground_state": {"method": "r²SCAN+rVV10", "program": "our DFT code", "energy_above_hull_meV_per_atom": 11, "magnetic_order": "none"}, "run_times": {"this_property": ["Our DFT code, r²SCAN+rVV10 single point with Bader charges (14 atoms, 100 k-points): 43 s on 4 vCPUs (AMD EPYC)."]}}